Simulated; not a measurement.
{"formula": "Cu2CdSnSe4", "space_group": "I-42m", "property": "plasma frequency and Fermi velocity", "method": {"name": "r²SCAN", "program": "The DFT code and BoltzTraP2 26.3.1", "known_error": "In our tests on 28 metals, its plasma frequencies missed the measured ones by 13% in the median and were mostly too high, most of all in the magnets Fe and FeSn, at 1.7 and 2.6 times the measured."}, "notes": ["The remaining notes are on the crystal's structure and ground state.", "r²SCAN puts Cu's and Ag's filled d levels too high, so such a compound's gap is typically 0.6 to 1.1 eV too narrow, and can close."], "caution": "Some of these results are doubtful; see the notes after them.", "structure": {"cell": {"a": 5.853, "c": 11.466}, "sites": [["Cu", "4d", 0, 0.5, 0.25], ["Cd", "2a", 0, 0, 0], ["Sn", "2b", 0, 0, 0.5], ["Se", "8i", 0.2441, 0.2441, 0.3595]], "relaxed_in": "r²SCAN", "starting_structure": "a measured one from the Crystallography Open Database"}, "values": {"plasma_frequency_eV": null, "rms_fermi_velocity_1e5_m_per_s": null, "resistivity_times_mean_free_path_1e-16_ohm_m2": null}, "measured": ["The measured band gap is 0.96 eV, at an unstated temperature, taken here to be of the form with space group I-42m (quoted by Sarmadian et al., arXiv:1605.05842, 2016).", "A measured gap includes the effects of vibrations and of spin–orbit coupling, which usually narrow it, and an optical one is lower again by the exciton's binding. Where the gap is indirect, a value that isn't said to be direct or indirect may be the lowest direct gap."], "ground_state": {"method": "r²SCAN", "program": "dft", "energy_above_hull_meV_per_atom": 7, "magnetic_order": "none"}, "notes_on_the_results": {"notes": ["A gap has been measured in this crystal, though the bands that are used here have none. So it may really be no metal, and the results hold only for the calculated state.", "BoltzTraP2 interpolated the bands from 1590 irreducible k-points. The sums over the Fermi surface are at 300 K, without spin–orbit coupling. The plasma frequency is Drude's, unscreened. All electrons are taken to have one mean free path λ, which isn't calculated. Correlations that make electrons heavier are left out. The figures below failed a check, so they are only a guide, and aren't given as values.", "The plasma frequency is 0.18 eV in the ab plane and 0.19 along c, with a root mean square of 0.18. The root-mean-square velocity is 3.97 × 10⁵ m/s.", "The resistivity times λ is 8000 × 10⁻¹⁶ Ω m² in the ab plane and 7500 along c, with a harmonic mean of 7800. A product of over 999 isn't given as a value, since it is only rough, and the k-mesh's noise can make it far too low.", "With under 0.02 states per eV and atom at the Fermi level the sums are unsure, since the k-meshes may miss or misjudge such small pockets of carriers. The valence and conduction bands overlap by next to nothing, if at all, so the number of carriers depends strongly on the temperature.", "These figures aren't quite converged: between the two densest k-meshes that were used, the lowest, the middle and the highest plasma frequency differ by 0.01, 0.01 and 0.01 eV, and their root mean square by 6%.", "A plasma frequency under 0.2 eV may be mostly the k-mesh's noise.", "These figures fail our check of the slopes at some points, where the interpolated ones are about 8% too steep."]}, "run_times": {"this_property": ["r²SCAN single point with band energies, 2 runs (8 atoms, 245 k-points): 15 s (bands at 46 k-points) and 22 s (bands at 105 k-points) on 4 vCPUs (AMD EPYC).", "r²SCAN single point with band energies, 7 runs (8 atoms, 245 k-points): from 29 s (bands at 320 k-points) to 1.9 min (bands at 1,590 k-points) on 16 vCPUs, summing to 6.2 min.", "BoltzTraP2, band interpolation and Boltzmann transport, 5 runs (8 atoms, 4 bands): from 2 s (46 irreducible k-points) to 15 s (1,590 irreducible k-points) on 4 vCPUs (AMD EPYC), summing to 25 s.", "Together these used 1.7 vCPU-hours."]}}